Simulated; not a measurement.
{"formula": "Ag3Au", "space_group": "Pmmn", "property": "optical response and colour of a metal", "method": {"name": "r²SCAN", "program": "dft", "known_error": "In our tests on 21 metals, its reflectance near 633 nm missed the measured one by 4 percentage points in the median, but by 19 to 28 in copper, TiN and AuAl₂, and in an earlier test by 38 in VN."}, "notes": ["The spectrum is that of independent particles, without local fields or spin–orbit coupling. The free electrons' damping isn't calculated, but taken as 0.1 eV. The transitions between bands are smeared by 0.1 eV, and their lifetimes, which would smooth peaks and dips, are left out.", "A reflectance is a flat surface's at normal incidence, and the colour is that of its mirror reflection in daylight. They and ε are means over polarisations. The film is free-standing and has that mean ε, and the sunlight is AM1.5G. The sphere is far smaller than the wavelength, and a value for a range is a mean over photon energy. The dip is the lowest clear local minimum from 390 to 750 nm, and its place is only rough.", "r²SCAN puts the filled d bands of Ag and Au too high, so any transitions from them begin too low, in a true metal by some tenths of an eV.", "The lowest plasmon is taken as the first energy at which ε₁ rises through zero with an ε₂ under 2, or under 5 if that zero is sharp."], "structure": {"origin_choice": 2, "cell": {"a": 4.774, "b": 5.811, "c": 5.013}, "sites": [["Ag", "2a", 0.25, 0.25, 0.1653], ["Ag", "4e", 0.25, 0.5003, 0.6681], ["Au", "2b", 0.25, 0.75, 0.1717]], "relaxed_in": "r²SCAN", "starting_structure": "a calculated one from the Open Quantum Materials Database"}, "values": {"unscreened_plasma_energy_of_free_electrons_eV": 8.1, "polarisation_of_plasmon_and_onset": "none, as they are those of the mean ε", "lowest_plasmon_eV": null, "interband_onset_eV": null, "reflectance_percent": {"450 nm": 70, "550 nm": 89, "633 nm": 91, "650 nm": 91}, "permittivity_at_633_nm": {"ε1": -16, "ε2": 3.4}, "dip_in_reflectance": {"wavelength_nm": 410, "reflectance_percent": 35}, "interband_ε2": {"0.5 eV": 89, "0.75 eV": 24, "1 eV": 8.8, "1.25 eV": 4.6, "1.5 eV": 3.1, "2 eV": 2.5, "3 eV": 3.5, "5 eV": 3.9}, "plasmonic_quality_−ε1/ε2_at_633_nm": 4.7, "colour_CIELAB": {"L*": 95, "a*": -6, "b*": 16, "C*": 17}, "sunlight_absorbed_by_an_opaque_piece_percent": 13, "daylight_through_a_10_nm_film_percent": 55, "width_of_hyperbolic_range_eV": 0.0, "absorption_of_a_small_sphere_in_water_um2_per_um3": {"400 to 700 nm": 43, "700 to 1350 nm": 0.84}, "mean_interband_ε2_from_800_to_2500_nm": 19}, "ground_state": {"method": "r²SCAN", "program": "dft", "energy_above_hull_meV_per_atom": 8, "magnetic_order": "none"}, "notes_on_the_results": {"notes": ["The free electrons' plasma energy is 8.10 eV (8.2 along a, 8.1 along b and 8.1 along c). The mean ε₁ first rises through zero at 6.53 eV, but with an ε₂ of 2.5 that is too damped to count as a plasmon. With such a loss a zero counts only if its width is under a fifth of its energy, and this one's width is 6.35 eV. The mean ε has no plasmon up to 23 eV.", "Up to 8 eV, the mean ε₂ of the transitions between bands has a local peak of 5.1 at 3.8 eV. It is already over 1 at 0.3 eV, the lowest energy that is looked at, so no onset is given.", "At 633 nm, depending on the polarisation, it reflects 94% along a, 90% along b and 89% along c, a contrast of 5 points.", "Between 0.5 and 5 eV, a small sphere of it in water absorbs with its most prominent peak at 2.72 eV, where its cross-section for each volume is 141 μm² per μm³ and ε is −3.2 + 1.3i for the polarisation that absorbs most. The sphere's plasmon needs ε₁ near −3.5 and a small ε₂.", "From 6.42 eV to 6.75 eV, ε₁ is negative for one polarisation and positive for another, and that is the widest of several such stretches. But to count as hyperbolic it has to be larger in size than ε₂ in both, and no such range is 0.05 eV wide. Within that stretch it comes nearest at 6.58 eV, where ε is −0.13 + 2.5i along a, 0.13 + 2.4i along b and 0.13 + 2.5i along c.", "The remaining notes are on the crystal's structure and ground state.", "The crystal lies 8 meV per atom above another structure of this formula, one from the Materials Project in space group Pm-3m."]}, "run_times": {"this_property": ["r²SCAN single point with independent-particle optics (8 atoms, 420 k-points, 210-point k-mesh for the optics, 122 bands, k·p interpolation between the k-points): 3.0 min on 4 vCPUs (Intel Xeon)."]}}